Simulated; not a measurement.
{"formula": "Hf2CuAl3", "space_group": "P6_3/mmc", "property": "a calculation that gave no result", "of": {"calculation": "the spins' linear response", "settings": {"transition": "Curie", "functional": "r2SCAN"}}, "method": {"name": "the spins' linear response, for the crystal as relaxed in r²SCAN", "program": "dft"}, "caution": "The crystal's structure or ground state is in some doubt; see the notes after the results.", "structure": {"cell": {"a": 5.264, "c": 8.206}, "sites": [["Hf", "4f", "1/3", "2/3", 0.0673], ["Cu", "2a", 0, 0, 0], ["Al", "6h", 0.8312, 0.6624, 0.25]], "relaxed_in": "r²SCAN", "starting_structure": "a calculated one from the Alexandria database"}, "ground_state": {"method": "r²SCAN", "program": "dft", "energy_above_hull_meV_per_atom": 5, "magnetic_order": "ferromagnetic"}, "notes_on_the_results": {"notes": ["The calculation in r²SCAN gave no ordering temperature. The response couldn't be completed, as happens where a moment dies on the finer mesh or the state is unstable, so there are no values.", "The remaining notes are on the crystal's structure and ground state.", "The crystal lies 5 meV per atom above another structure of this formula, one from the Materials Project in space group R-3m.", "DFT often gives a metal weak moments that the real one lacks, so this one's may not be real."]}, "run_times": {"this_calculation": ["r²SCAN single point (12 atoms, 100 k-points, spin-polarised, light settings): 7 s on 4 vCPUs (AMD EPYC).", "r²SCAN single point with exchange couplings, stopped by an error (12 atoms, 600 k-points, spin-polarised): 45 s on 16 vCPUs (AMD EPYC).", "Together these used 12 vCPU-minutes."]}}